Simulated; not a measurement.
{"formula": "Ca2MgPt4Sn3", "space_group": "P-4m2", "property": "orbital make-up of the electronic states", "method": {"name": "r²SCAN, with Löwdin's projections of the states", "program": "our DFT code", "known_error": "In our tests on 61 crystals, our DFT code and VASP agreed within 0.05 eV on a centre and 1 point on a share nine times in ten, but another choice of orbitals often changes a share by 10 to 60% of itself, and typically moves a centre by 0.1 eV, or by 0.3 for an early metal's d and 0.7 for a metal's p."}, "notes": ["Our DFT code projects the states on free atoms' orbitals, made orthogonal by Löwdin's method, and our own script averages over energy, so counts and shares are approximate.", "A shell's centre is the mean energy of the middle 80% of its filled states, over all its element's atoms, and its marks are the means around their 10% and 90% points. Its count includes its share of the bonds, so a formally empty shell has one too.", "Energies are from the Fermi level, and states are counted down to −12 eV, or −17 for Sn 5s and Sn 5p. A shell may have gaps between its marks, so its centre is a mean and needn't be a level. Weight in a distant band can pull a mark far out, and the centre too.", "Densities of states are of both spins, and are converged to about 5%, except beside narrow peaks and in dips. Those at the Fermi level are averaged over about 0.1 eV, so beside a steep edge they take in its tail.", "The rest of the states lies in shells that aren't named, such as most elements' outer s, or in no orbital, as between the atoms. Most metals' empty p shells aren't projected on, so their neighbours' counts and shares take in part of that weight.", "The empty d shell of Ca is projected on for the shares, and not for the counts.", "The d shell of Ca is wide enough to take in part of the neighbours' states, so its weight at the Fermi level can be too high.", "These states are calculated without spin–orbit coupling, which would split Pt 5d and Sn 5p."], "structure": {"cell": {"a": 4.42, "c": 11.164}, "sites": [["Ca", "2g", 0, 0.5, 0.2551], ["Mg", "1a", 0, 0, 0], ["Pt", "1c", 0.5, 0.5, 0.5], ["Pt", "1d", 0, 0, 0.5], ["Pt", "2g", 0, 0.5, 0.8641], ["Sn", "1b", 0.5, 0.5, 0], ["Sn", "2g", 0, 0.5, 0.6314]], "relaxed_in": "r²SCAN", "starting_structure": "a calculated one from the Alexandria database"}, "values": {"filled_shells": {"Pt 5d": {"electrons_per_atom": 9.2, "centre_eV": -3.43, "lower_mark_eV": -4.9, "upper_mark_eV": -2.0}, "Sn 5s": {"electrons_per_atom": 1.5, "centre_eV": -7.98, "lower_mark_eV": -9.6, "upper_mark_eV": -2.1}, "Sn 5p": {"electrons_per_atom": 3.1, "centre_eV": -3.46, "lower_mark_eV": -5.7, "upper_mark_eV": -0.5}}, "states_at_the_fermi_level_per_eV_per_atom": 0.51, "mean_states_per_eV_per_atom_in_ranges_from_the_fermi_level": {"−1.5 to 0 eV": 0.42, "−0.3 to 0 eV": 0.54, "0 to 0.3 eV": 0.47, "0 to 1.5 eV": 0.41}, "shares_at_the_fermi_level_percent": {"Sn 5p": 36, "Pt 5d": 28, "Ca 3d": 15, "Sn 5s": 3, "the rest": 18}, "states_at_the_fermi_level_per_eV_per_atom_of_its_element": {"Ca 3d": 0.39, "Pt 5d": 0.35, "Sn 5s": 0.051, "Sn 5p": 0.6}}, "ground_state": {"method": "r²SCAN", "program": "our DFT code", "energy_above_hull_meV_per_atom": 74, "magnetic_order": "none"}, "notes_on_the_results": {"notes": ["Within 1.5 eV of the Fermi level the density of states, per eV and atom and averaged over about 0.1 eV, is highest (0.55) at −0.20 eV. Within 1.5 eV of the Fermi level it is lowest (0.29) at the upper end of that range."]}, "run_times": {"this_property": ["Our DFT code, r²SCAN single point with density of states, 2 runs (10 atoms, 256 k-points, 1,350-point k-mesh for the density of states): 26 to 28 s each on 16 vCPUs (AMD EPYC).", "Of these, the runs added for the analysis of the shells (methods run: r²SCAN) used 6.9 vCPU-minutes.", "Of these, the runs added for the analysis of the Fermi level (methods run: r²SCAN) used 7.5 vCPU-minutes.", "A calculation may also rest on runs that weren't added for it."]}}